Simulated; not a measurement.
{"formula": "CaYZnAl", "space_group": "P4mm", "property": "relaxed structure and formation energy", "method": {"name": "r²SCAN", "program": "dft", "known_error": "On alloys and other crystals with few anions or none in our tests, it missed measured formation enthalpies by 0.05 eV per atom and volumes by 1.5% on average. Its competing phases and elements may have used any of our builds. Put on one zero, their energies agreed within 0.13 meV per atom in nine of ten, but about one magnetic run in fifty ended in another state."}, "notes": ["A learned potential took the relaxation's first steps, and DFT finished it. No distortion of lower symmetry was looked for, except any that an order of spins or orbitals brings, so the crystal may be unstable against one.", "The hull is built from a list of measured and predicted phases of these elements, in the same method. Most of those were relaxed by a learned potential and then loosely by DFT, which in a few left the potential's cell as it was.", "In our tests the cohesive energies of 22 transition metals missed by 0.4 eV per atom on average, and a compound carries its elements' errors in proportion.", "The states at the Fermi level are averaged over about 0.1 eV.", "Our list of phases has no other structure of this formula, so none was compared."], "caution": "Some of these results are doubtful; see the notes after them.", "values": {"formation_energy_eV_per_atom": -0.326, "energy_above_hull_meV_per_atom": 64, "cohesive_energy_eV_per_atom": 3.14, "band_gap_eV": 0.0, "states_at_fermi_level_per_eV_per_atom": 0.46, "unenhanced_sommerfeld_coefficient_mJ_per_K2_per_mol_of_atoms": 1.09, "density_g_per_cm3": 3.82, "volume_Å3_per_atom": 24.03, "magnetic_order": "ferromagnetic", "kind_of_order_is_decided_in_this_method": false, "net_moment_μB_per_formula_unit": 0.13, "dimensions_of_bonding": 3, "is_polar": true, "nearest_neighbours_Å": {"Y–Zn": 3.06, "Y–Al": 3.13, "Ca–Zn": 3.17}, "neighbours": {"Ca": "4 Zn at 3.17 Å, 4 Al at 3.24 Å, 1 Y at 3.59 Å and 4 Ca at 3.60 Å", "Y": "4 Zn at 3.06 Å, 4 Al at 3.13 Å, 1 Ca at 3.59 Å and 4 Y at 3.60 Å", "Zn": "4 Y at 3.06 Å and 4 Ca at 3.17 Å", "Al": "4 Y at 3.13 Å and 4 Ca at 3.24 Å"}, "shortest_distances_of_other_pairs_Å": {"Zn–Al": 3.52, "Zn–Zn": 3.6, "Al–Al": 3.6}, "lowest_mixture_of_other_formulas": [{"formula": "YZnAl", "space_group": "Pnma", "share_of_atoms": 0.75, "formation_energy_eV_per_atom": -0.52, "structure_is_by_analogy": true}, {"formula": "Ca", "share_of_atoms": 0.25}], "energy_above_that_mixture_meV_per_atom": 64}, "structure": {"cell": {"a": 3.602, "c": 7.41}, "sites": [["Ca", "1a", 0, 0, 0], ["Y", "1a", 0, 0, 0.4838], ["Zn", "1b", 0.5, 0.5, 0.2555], ["Al", "1b", 0.5, 0.5, 0.7302]], "relaxed_in": "r²SCAN", "before_relaxation": {"source": "a calculated one from the Alexandria database", "space_group": "P4mm", "cell": {"a": 3.59, "c": 7.514}, "sites": [["Ca", "1a", 0, 0, 0], ["Y", "1a", 0, 0, 0.4904], ["Zn", "1b", 0.5, 0.5, 0.256], ["Al", "1b", 0.5, 0.5, 0.7344]]}}, "notes_on_the_results": {"notes": ["The formation energy is relative to fcc Ca, hcp Y (ferromagnetic in r²SCAN, unlike the real metal; the moments lower that metal by about 40 meV per Y atom), hcp Zn and fcc Al.", "The magnetic order is undecided, since the lowest states are too close to rank with confidence. DFT often gives a metal weak moments that the real one lacks, so this one's may not be real."]}, "run_times": {"relaxation_and_ground_state": ["The learned potential PET-MAD, first guess at the structure, which DFT may not use (4 atoms): 12 s on 4 vCPUs (AMD EPYC).", "r²SCAN single point, 9 runs: from 8 s (4 atoms, 400 k-points, light settings) to 27 s (8 atoms, 192 k-points, spin-polarised, light settings) on 4 vCPUs (Intel Xeon), summing to 2.1 min.", "r²SCAN relaxation (4 atoms, 384 k-points, 5 steps): 17 s on 4 vCPUs (Intel Xeon).", "r²SCAN relaxation, 2 runs (4 atoms, 2,250 k-points): 16 s (5 steps) and 28 s (spin-polarised, 6 steps) on 16 vCPUs.", "r²SCAN single point with band energies (4 atoms, 2,250 k-points, bands at 214 k-points, spin-polarised): 19 s on 16 vCPUs (AMD EPYC).", "Together these used 27 vCPU-minutes."]}}